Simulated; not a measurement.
{"formula": "Ba2DySbO6", "space_group": "Fm-3m", "property": "point defect", "of": {"defect": "Ba on Dy's site"}, "method": {"name": "HSE06 supercell at one k-point, with the atoms held where r²SCAN left them after a search in PBEsol, and corrected for its size", "program": "VASP 6.6.1, with our DFT code for the band gap and the permittivities, and pydefect 0.10.1 for the correction"}, "notes": ["This Ba has no valence electron left to give once the defect's charge is −1, so at +1 the further holes are on the host's atoms. Only the nearest neighbours are listed, so longer bonds may be left out.", "The remaining notes are on the crystal's structure and ground state.", "Dy is calculated as trivalent, with its 4f electrons held in the core, so their moment and levels are left out. Its PAW file is pslibrary's, regenerated with an added f projector that was set by agreement with VASP.", "The gap in r²SCAN is usually too narrow, but the 4f levels that are left out, above all Pr's and Tb's, can really lie inside a wide gap, and make the real one narrower still.", "The ground state's values with spin–orbit coupling are our DFT code's without it, plus the changes that VASP finds in r²SCAN, since our DFT code can't add it with our PAW files that hold 4f electrons in the core."], "caution": "Some of these results are doubtful; see the notes after them.", "values": {"host_band_gap_eV": 5.64, "stable_charges": null, "transition_levels": [{"charges": "+1/-1", "above_valence_band_eV": null, "below_conduction_band_eV": null}]}, "structure": {"cell": {"a": 8.434}, "sites": [["Ba", "8c", 0.25, 0.25, 0.25], ["Dy", "4a", 0, 0, 0], ["Sb", "4b", 0.5, 0.5, 0.5], ["O", "24e", 0.2639, 0, 0]], "relaxed_in": "r²SCAN", "starting_structure": "a measured one from the Crystallography Open Database"}, "ground_state": {"method": "r²SCAN", "program": "our DFT code", "energy_above_hull_meV_per_atom": 0, "magnetic_order_without_4f_moments": "none"}, "notes_on_the_results": {"notes": ["Charges from +3 to −1 were calculated, in a supercell of 60 atoms whose images lie 10.3 Å apart. There, at one mean-value k-point, away from Γ, VASP relaxed 15 defect structures with PBEsol, and then, with r²SCAN, the best at each charge that the defect held. A relaxation stops, often at its first step in the second functional, once it is predicted to gain under 4 meV more in the first or 8 meV in the second, and that gain is counted. One that runs out of steps may have up to 50 meV left. The size correction (after Kumagai and Oba) uses a static permittivity of 22.", "VASP then ran HSE06 on four of the defect's structures and on the perfect cell, with the atoms held. Those are the states that were stable in r²SCAN or might become so, and the hybrid hasn't tested any other charge. The valence-band top is the perfect cell's highest level, moved by r²SCAN's step from its k-point to the true top, and the gap of 5.6 eV is HSE06's by our DFT code. These values leave out spin–orbit coupling, which hardly changes the ground state's gap. The 4f electrons of Dy are held in the core, so any band edge, level or trapping that they would bring is left out.", "As the Fermi level rises through the gap, the defect's charge seems to go from +1 to −1. (+1/−1) isn't settled: at a charge of 0, not every starting structure settled in the search for a distortion that traps its hole. Whatever that state's energy, the charges +1 and −1 cross 0.53 eV above the valence-band top and 5.11 eV below the conduction-band bottom, so the acceptor level is at least that deep. The charge of +1 may not be stable at all, since the state at a charge of 0 may lie lower.", "Counting from the valence-band top, the study from r²SCAN's energies, in the same gap, has (+1/−1) unsettled at 0.49 eV.", "At a charge of −1, it has 6 O at 2.40 Å, where Dy had 6 O at 2.23 Å. At a charge of +1, it has 6 O at 2.36 to 2.66 Å, where Dy had 6 O at 2.23 Å, and lies 0.4 Å off the site, and one O atom has moved 2.1 Å off its site, and two O have formed a bond of 1.52 Å.", "At a charge of +2, HSE06 leaves a force of 2.6 eV/Å, net of any in the perfect cell, on an atom of a localised state that misses being stable by 0.00 eV, so that state might gain up to some tenths of an eV by relaxing.", "Not every starting structure settled in the search for a distortion that traps a hole at a charge of −1, so a lower state at a charge of 0 may have been missed.", "These further numbers aren't settled. By HSE06's own states, at +2, +1, 0 and −1, (0/−1) lies 2.14 eV inside the valence band.", "HSE06 often makes so wide a gap too narrow, by a few tenths of an eV or, in the widest, by over 2 eV, so levels may lie further from one edge or both than is given, and one just inside the true gap may be missed."], "on_the_method": {"known_error": "This sort of defect wasn't checked systematically, but donors' levels deeper than 0.1 eV were 0.3 eV from measured ones on average, and anion vacancies' 0.5 eV."}}, "run_times": {"this_property": ["Our DFT code, r²SCAN single point (10 atoms, 4×4×4 k-mesh): 7 s on 4 vCPUs (Intel Xeon Platinum 8488C).", "Our DFT code, HSE06 single point with band energies (10 atoms, 4×4×4 k-mesh, bands at 1 k-point): 17 s on 16 vCPUs (Intel Xeon).", "Our DFT code, r²SCAN single point with band energies (10 atoms, 5×5×5 k-mesh, bands at 4 k-points): 6 s on 4 vCPUs (Intel Xeon).", "Our DFT code, r²SCAN DFPT Γ-point phonons, permittivity and Born charges with their ground state (10 atoms, 4×4×4 k-mesh, 4×4×4 k-mesh for the field's response in a reduced basis, 8×8×8 k-mesh for the sum of the electric susceptibility): 5.1 min on 4 vCPUs (Intel Xeon 6975P-C).", "pydefect, finite-size charge corrections, 21 runs: 2 to 3 s each on 4 vCPUs (AMD EPYC), summing to 50 s.", "Its runs, timed or not, include those on the perfect crystal, and the semilocal search for the defect's structures."]}}